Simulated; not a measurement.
{"formula": "CsRbTl2Te2", "space_group": "P-3m1", "property": "Bader charges", "method": {"name": "r²SCAN+rVV10, with Bader's analysis of the density", "program": "our DFT code", "known_error": "In our tests on over 100 crystals, our DFT code's and VASP's mean charges of an element differed by 0.01 e in the median, and by about 0.3 e at most, in perchlorates, where our DFT code's match a calculation with all the electrons."}, "notes": ["A Bader charge is not an oxidation state: in a salt it's usually smaller, and in an alloy it also counts how the atoms share the space.", "Our own script averages the atoms' charges, and gives any maximum of the density on a bond between two like atoms of a non-metal or metalloid to those atoms.", "The values leave out spin–orbit coupling.", "The remaining notes are on the crystal's structure and ground state.", "The gap in r²SCAN+rVV10 is typically 20 to 30% too narrow, by our tests.", "With spin–orbit coupling a gap in r²SCAN+rVV10 is usually too narrow, so it needn't be nearer the real one than the gap without."], "structure": {"cell": {"a": 5.851, "c": 7.861}, "sites": [["Cs", "1a", 0, 0, 0], ["Rb", "1b", 0, 0, 0.5], ["Tl", "2d", "1/3", "2/3", 0.2967], ["Te", "2d", "1/3", "2/3", 0.7202]], "relaxed_in": "r²SCAN+rVV10", "starting_structure": "a calculated one from the Alexandria database"}, "values": {"mean_charges_e": {"Cs": 0.76, "Rb": 0.76, "Tl": 0.29, "Te": -1.04}, "mean_basin_volumes_Å3": {"Cs": 39.1, "Rb": 26.6, "Tl": 34.4, "Te": 49.2}}, "ground_state": {"method": "r²SCAN+rVV10", "program": "our DFT code", "energy_above_hull_meV_per_atom": 25, "magnetic_order": "none"}, "run_times": {"this_property": ["Our DFT code, r²SCAN+rVV10 single point with Bader charges (6 atoms, 240 k-points): 28 s on 4 vCPUs (Intel Xeon)."]}}